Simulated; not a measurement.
{"formula": "TiCrFeGa", "space_group": "F-43m", "property": "relaxed structure and formation energy", "method": {"name": "r²SCAN", "program": "dft", "known_error": "On alloys and other crystals with few anions or none in our tests, it missed measured formation enthalpies by 0.05 eV per atom and volumes by 1.5% on average. Its competing phases and elements may have used any of our builds. Put on one zero, their energies agreed within 0.13 meV per atom in nine of ten, but about one magnetic run in fifty ended in another state."}, "notes": ["A learned potential took the relaxation's first steps, and DFT finished it. No distortion of lower symmetry was looked for, except any that an order of spins or orbitals brings, so the crystal may be unstable against one.", "The hull is built from a list of measured and predicted phases of these elements, in the same method. Most of those were relaxed by a learned potential and then loosely by DFT, which in a few left the potential's cell as it was.", "In our tests the cohesive energies of 22 transition metals missed by 0.4 eV per atom on average, and a compound carries its elements' errors in proportion.", "Our list of phases has no other structure of this formula, so none was compared.", "r²SCAN puts the magnetic metals Cr, Fe and Co too low in energy beside many of their compounds, so one that has been made can seem unstable, most of all where that element is among its competing phases. In our tests, the formation energies of CoSb, Co₂P, Zr₂Co, HfCo₂, FeGe, FeSi and Cr₃Si lay about 0.1 to 0.2 eV per atom above measured ones, but those of Pt's alloys with Cr or Fe (CrPt₃, FePt, FePt₃ and Fe₃Pt) lay about as far below.", "r²SCAN can choose the wrong magnetic order, or give one to a crystal that really has none."], "caution": "Some of these results are doubtful; see the notes after them.", "values": {"formation_energy_eV_per_atom": -0.221, "energy_above_hull_meV_per_atom": 58, "cohesive_energy_eV_per_atom": 4.14, "band_gap_eV": 0.24, "gap_is_direct": false, "least_direct_gap_eV": 0.66, "density_g_per_cm3": 7.1, "volume_Å3_per_atom": 13.19, "magnetic_order": "ferromagnetic", "kind_of_order_is_decided_in_this_method": true, "net_moment_μB_per_formula_unit": 3.0, "dimensions_of_bonding": 3, "is_polar": false, "nearest_neighbours_Å": {"Cr–Ga": 2.58, "Fe–Ga": 2.58, "Ti–Cr": 2.58}, "neighbours": {"Ti": "4 Cr at 2.58 Å, 4 Fe at 2.58 Å and 6 Ga at 2.98 Å", "Cr": "4 Ti at 2.58 Å, 4 Ga at 2.58 Å and 6 Fe at 2.98 Å", "Fe": "4 Ga at 2.58 Å, 4 Ti at 2.58 Å and 6 Cr at 2.98 Å", "Ga": "4 Cr at 2.58 Å, 4 Fe at 2.58 Å and 6 Ti at 2.98 Å"}, "lowest_mixture_of_other_formulas": [{"formula": "Ti2Fe3Ga", "space_group": "P6_3/mmc", "share_of_atoms": 0.417, "formation_energy_eV_per_atom": -0.316, "structure_is_by_analogy": true}, {"formula": "Ti2Ga3", "space_group": "P4/m", "share_of_atoms": 0.278, "formation_energy_eV_per_atom": -0.507, "structure_is_from": "the Materials Project"}, {"formula": "Cr", "share_of_atoms": 0.25}, {"formula": "Fe3Ga", "space_group": "Pm-3m", "share_of_atoms": 0.056, "formation_energy_eV_per_atom": -0.126, "structure_is_from": "the Materials Project"}], "energy_above_that_mixture_meV_per_atom": 58}, "structure": {"cell": {"a": 5.953}, "sites": [["Ti", "4a", 0, 0, 0], ["Cr", "4c", 0.25, 0.25, 0.25], ["Fe", "4d", 0.75, 0.75, 0.75], ["Ga", "4b", 0.5, 0.5, 0.5]], "relaxed_in": "r²SCAN", "before_relaxation": {"source": "a calculated one from the Open Quantum Materials Database", "space_group": "F-43m", "cell": {"a": 5.943}, "sites": [["Ti", "4a", 0, 0, 0], ["Cr", "4c", 0.25, 0.25, 0.25], ["Fe", "4d", 0.75, 0.75, 0.75], ["Ga", "4b", 0.5, 0.5, 0.5]]}}, "notes_on_the_results": {"notes": ["The formation energy is relative to ω-Ti (lower in r²SCAN than its usual form), antiferromagnetic bcc Cr, ferromagnetic bcc Fe and α-Ga.", "The band gap runs from the top of the valence bands at Γ in the majority spin to the bottom of the conduction bands at a point near k = (0.53, 0.53, 0) in the other. The least direct gap within one spin lies at Γ. Here k is in the reciprocal axes of the conventional cell.", "Calculated moments can open a gap as narrow as this crystal's in one that is really a metal, as r²SCAN's do in TaSe₂, though a real gap may also be wider."]}, "run_times": {"relaxation_and_ground_state": ["The learned potential PET-OMat, first guess at the structure, which DFT may not use (4 atoms): 11 s on 4 vCPUs (AMD EPYC).", "r²SCAN single point, 15 runs (spin-polarised): from 6 s (4 atoms, 6×6×6 k-mesh) to 26 s (8 atoms, 392 k-points) on 4 vCPUs (AMD EPYC), summing to 3.0 min.", "r²SCAN single point (16 atoms, 128 k-points, spin-polarised, light settings): 27 s on 16 vCPUs (AMD EPYC).", "r²SCAN relaxation, 2 runs (4 atoms, 7×7×7 k-mesh, spin-polarised, 6 steps): 13 s each on 4 vCPUs (AMD EPYC).", "r²SCAN relaxation (8 atoms, 196 k-points, spin-polarised, 7 steps): 14 s on 16 vCPUs (AMD EPYC).", "r²SCAN single point, 6 runs (spin-polarised, light settings): from 15 s (4 atoms, 9×9×9 k-mesh) to 2.4 min (16 atoms, 128 k-points) on 4 vCPUs (AMD EPYC), summing to 5.0 min.", "r²SCAN single point with band energies, 3 runs (4 atoms, 9×9×9 k-mesh, spin-polarised): from 11 s (bands at 13 k-points) to 15 s (bands at 98 k-points) on 4 vCPUs (AMD EPYC), summing to 37 s.", "Together these used 48 vCPU-minutes."]}}